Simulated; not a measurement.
{"formula": "Al5C3N", "space_group": "P6_3/mmc", "property": "point defect", "of": {"defect": "B on C's site", "site": ["C", "2a", 0, 0, 0]}, "method": {"name": "r²SCAN supercell at one k-point, searched from several starting structures in PBEsol, relaxed in VASP, given its energies by single points in our DFT code, corrected for its size, and set against HSE06's band edges", "program": "VASP 6.6.1 for the supercells' structures, with our DFT code for their energies, our DFT code for the band edges and the permittivity, and pydefect 0.10.1 for the correction", "known_error": "Twenty-four acceptors' levels were 0.26 eV from measured ones on average, and mostly too deep, and localised holes were up to 0.8 eV too deep; formation energies were 0.5 eV off for Schottky and Frenkel pairs, nearly all in halides, and a like calculation of neutral oxygen vacancies was 0.8 eV off. All those tests but the oxygen vacancies' had VASP's energies for the supercells, and not our DFT code's. The cells weren't relaxed again in our DFT code, which would usually change the energies only slightly."}, "notes": ["Aligned by the mean electrostatic potential, HSE06's valence-band top lies 0.53 eV below r²SCAN's, and its conduction-band bottom 0.05 eV below r²SCAN's, whose gap is 1.84 eV with the supercell's settings. Unless it is said below, a deep level stays put while those edges move, so its depth changes by that edge's shift.", "Only the nearest neighbours are listed, so longer bonds may be left out.", "The remaining notes are on the crystal's structure and ground state.", "A measured crystal that otherwise matches it is reported with a distortion to a lower symmetry, which the calculated one lacks.", "The gap in r²SCAN is typically 20 to 30% too narrow, by our tests."], "caution": "Some of these results are doubtful; see the notes after them.", "structure": {"cell": {"a": 3.328, "c": 20.806}, "sites": [["Al", "2c", "1/3", "2/3", 0.25], ["Al", "4e", 0, 0, 0.1541], ["Al", "4f", "1/3", "2/3", 0.0479], ["C", "2a", 0, 0, 0], ["C", "4f", "1/3", "2/3", 0.14], ["N", "2b", 0, 0, 0.25]], "relaxed_in": "r²SCAN", "starting_structure": "a measured one from the Crystallography Open Database"}, "values": {"host_band_gap_eV": 2.32, "stable_charges": [0, -1], "further_charges_may_be_stable": true, "transition_levels": [{"charges": "0/-1", "above_valence_band_eV": 0.35, "below_conduction_band_eV": 1.97}], "formation_energy_with_fermi_level_at_valence_band_top_eV": {"0": 1.17, "-1": 1.52}, "formation_energy_with_fermi_level_in_mid_gap_eV": 0.36, "growth_for_these_energies": {"favours_the_defect": "most", "chemical_potentials_from_elements_at_0_K_eV": {"B": -0.17, "C": -0.28}, "in_equilibrium_with": ["the phases into which the crystal would decompose, in its place", "solid AlN from the Materials Project", "solid Al₃BC from our own calculations", "solid Al₃BC₃ from the Materials Project"]}, "unpaired_electrons": {"0": 1, "-1": 0}}, "ground_state": {"method": "r²SCAN", "program": "our DFT code", "energy_above_hull_meV_per_atom": 47, "magnetic_order": "none"}, "notes_on_the_results": {"notes": ["Charges from +1 to −1 were calculated, in a supercell of 126 atoms whose images lie 8.8 Å apart. There, at one mean-value k-point, away from Γ, VASP relaxed seven defect structures with PBEsol, and then, with r²SCAN, the best at each charge that the defect held. A relaxation stops, often at its first step in the second functional, once it is predicted to gain under 4 meV more in the first or 8 meV in the second, and that gain is counted. One that runs out of steps may have up to 50 meV left. The size correction (after Kumagai and Oba) uses a static permittivity of 14 to 25 by axis. Of two sites it is on the one that is lowest at a charge of −1, by 2.25 eV in PBEsol. Its other charges were started only there, and on another site its levels may differ.", "The formation energies and levels are from single points in our DFT code with r²SCAN, at the same k-point, on the structures that VASP relaxed: the perfect cell's and the defect's at a charge of −1, and also as the trapped hole distorts it. The elements' energies are our DFT code's too, as the chemical potentials are. The structures, the spins, the orbitals that decide which states count and the relaxation that follows a capture are VASP's. So are r²SCAN's own gap and band edges above.", "At the level (0/−1) the hole is localised on a single B (one with 6 Al neighbours). Its energy is taken from the orbital that it empties, in the distorted cell with that orbital filled, since r²SCAN would spread it out, and moves with the valence-band top from r²SCAN to HSE06. In our tests holes that spread this far over their neighbours came out 0.2 to 0.3 eV too deep in a cell of the usual size. So this acceptor may really be shallow. It isn't known whether the defect can turn positive, since no starting structure put a second hole into the first one's distortion.", "At a charge of −1, it has 6 Al at 2.17 Å, where C had 6 Al at 2.16 Å. At a charge of 0 the defect has the localised hole. 34% of its orbital is on one B. The B's 6 bonds to Al, of 2.17 Å, lengthen by 0.04 Å.", "These energies put the crystal 47 meV per atom above its competing phases of other formulas, so it is taken as level with them, which narrows the chemical potentials' range or fixes them.", "The following capture's numbers are only for information, and aren't settled, since the carrier is loosely trapped, and in GaN such a one's emission came out 0.8 eV too low. At a charge of 0 the defect can capture an electron from the conduction-band bottom, which frees 1.97 eV. The atoms then move, by 1.2 amu^½ Å in mass-weighted distance, and give 0.46 eV to phonons, so the emission peaks at 1.51 eV. Of that relaxation, 0.08 eV is the correction for the cell's size, mostly for the ions' polarisation beyond it. The motion and its forces are only those within the cell. By the forces that set off that motion, the phonons' mean energy is 70 meV, and so the Huang–Rhys factor is 6.6. That makes the band 0.42 eV wide at half its height in the cold, and 0.45 eV at 300 K. The two states' parabolas cross 1.2 eV up, which is the classical barrier to capture without light. Any error in HSE06's gap passes into these energies.", "Whether the perfect crystal traps a hole as deeply isn't known.", "N₂ is taken as no richer than at 1000 K and 1 bar, and all else is at 0 K. With the Fermi level less than 0.80 eV below the conduction-band bottom its energy is below zero, so it would form until it had pushed the Fermi level back.", "The remaining notes are on the crystal's structure and ground state.", "The crystal's relaxation began in space group P6_3mc with 18 atoms in the primitive cell, and ended within 0.03 Å of the higher symmetry of space group P6_3/mmc."]}, "run_times": {"this_property": ["Our DFT code, r²SCAN single point, 4 runs: from 6 s (18 atoms, 98 k-points) to 41 s (126 atoms, 1 k-point, charged cell) on 4 vCPUs, summing to 1.7 min.", "Our DFT code, HSE06 single point with band energies (18 atoms, 98 k-points, bands at 1 k-point): 44 s on 16 vCPUs (AMD EPYC).", "Our DFT code, r²SCAN single point with band energies, 2 runs (18 atoms, 162 k-points): 10 s (bands at 4 k-points) and 10 s (bands at 17 k-points) on 4 vCPUs.", "Our DFT code, r²SCAN DFPT Γ-point phonons, permittivity and Born charges with their ground state (18 atoms, 128 k-points, further k-points of its own for the field's response): 25 s on 16 vCPUs (AMD EPYC).", "pydefect, finite-size charge corrections, 12 runs: 2 to 11 s each on 4 vCPUs, summing to 54 s.", "Its runs, timed or not, include those on the perfect crystal, and any on an element, but not those behind its hull of competing phases."]}}